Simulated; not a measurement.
{"formula": "CsAgCuCl4", "space_group": "P2_1/m", "property": "electric field gradients and quadrupole couplings", "method": {"name": "r²SCAN+U+rVV10 (U = 3 eV on Cu)", "program": "dft", "known_error": "In our tests on 74 crystals, none a known magnet or with a U, 83 quadrupole couplings lay typically 10% from the measured ones, but small ones can be far off, and in four salts with nearly degenerate d orbitals Fe's Mössbauer splittings were mostly 1.6 to 3 times too large."}, "notes": ["The gradients are for atoms at rest. Vzz is the tensor's principal value of largest size. A coupling is the size of eQVzz/h, for the isotope's tabulated quadrupole moment Q (Stone, IAEA, INDC(NDS)-0833, 2021). A site's number counts its element's sites in the structure's order.", "The gradients are those of the magnetic state, whose order, uneven filling of the orbitals or slight distortion can give a site a gradient or an asymmetry that the structure's symmetry forbids. Where it makes a site's atoms differ, the largest is given. An NQR line leaves out the hyperfine field of that order, which would split it.", "The remaining notes are on the crystal's structure and ground state.", "In our tests on five chlorides and bromides, the gap in r²SCAN with a U was up to 1.5 eV too narrow.", "r²SCAN+U+rVV10 can choose the wrong magnetic order, or give one to a crystal that really has none.", "Where Cu is beyond divalent, the gap and the moments can be false: r²SCAN with a U gave both to LaCuO₃, whose films are paramagnetic metals (Wang et al., arXiv:2504.07369, 2025)."], "caution": "The crystal's structure or ground state is in some doubt; see the notes after the results.", "values": {"sites": {"Cs": {"Vzz_1e21_V_per_m2": -3.05, "asymmetry": 0.32, "isotope": "133Cs", "quadrupole_coupling_size_MHz": 0.253, "highest_NQR_line_MHz": 0.054}, "Ag": {"Vzz_1e21_V_per_m2": 4.54, "asymmetry": 0.43}, "Cu": {"Vzz_1e21_V_per_m2": 19.8, "asymmetry": 0.47, "Vzz_axis": "towards a neighbouring Cl", "isotope": "63Cu", "quadrupole_coupling_size_MHz": 106, "highest_NQR_line_MHz": 54.6}, "Cl1": {"Vzz_1e21_V_per_m2": -12.1, "asymmetry": 0.76, "isotope": "35Cl", "quadrupole_coupling_size_MHz": 23.9, "highest_NQR_line_MHz": 13.0}, "Cl2": {"Vzz_1e21_V_per_m2": 15.8, "asymmetry": 0.09, "isotope": "35Cl", "quadrupole_coupling_size_MHz": 31.1, "highest_NQR_line_MHz": 15.6}, "Cl3": {"Vzz_1e21_V_per_m2": -5.26, "asymmetry": 0.77, "isotope": "35Cl", "quadrupole_coupling_size_MHz": 10.4, "highest_NQR_line_MHz": 5.69}}}, "structure": {"cell": {"a": 5.956, "b": 7.157, "c": 9.11, "beta": 108.01}, "sites": [["Cs", "2e", 0.2261, 0.25, 0.4114], ["Ag", "2e", 0.6122, 0.25, 0.9829], ["Cu", "2e", 0.1518, 0.25, 0.8165], ["Cl", "2e", 0.0505, 0.25, 0.0312], ["Cl", "2e", 0.8224, 0.25, 0.6232], ["Cl", "4f", 0.3725, -0.0044, 0.78]], "relaxed_in": "r²SCAN+U+rVV10 (U = 3 eV on Cu)", "starting_structure": "a calculated one from the Alexandria database"}, "ground_state": {"method": "r²SCAN+U+rVV10", "program": "dft", "energy_above_hull_meV_per_atom": 71, "magnetic_order": "antiferromagnetic", "kind_of_order_is_decided_in_this_method": false}, "notes_on_the_results": {"notes": ["By Löwdin's projections, Cu's d orbitals hold 9.45 electrons, and dxy + dx²−y² − (dxz + dyz)/2 − dz² is +0.47, with z along the axis of Vzz. These counts move charge from anions to cations, so they compare only between sites with like neighbours, and to about 0.03 electron. A positive imbalance makes Vzz more positive, but uneven p orbitals, which aren't counted, often outweigh it.", "The remaining notes are on the crystal's structure and ground state.", "Started from a learned potential's guess instead, DFT relaxes the crystal into another form, with space group P2_1/m and 27.10 Å³ per atom, which is 5 meV per atom lower.", "The magnetic order is undecided, since the lowest states are too close to rank with confidence.", "The gap depends on the order: in r²SCAN+U+rVV10 and on the same k-points, another state, with a net moment of 1.0 μB per formula unit, has a gap that is 0.21 eV narrower.", "The electrons with a U may settle in several states, and this is the lowest that a search found in this cell."]}, "run_times": {"this_property": ["r²SCAN+U+rVV10 single point with electric field gradients (14 atoms, 120 k-points, spin-polarised): 81 s on 16 vCPUs (Intel Xeon).", "r²SCAN+U+rVV10 single point (14 atoms, 120 k-points, spin-polarised): 2.1 min on 16 vCPUs (Intel Xeon).", "Together these used 56 vCPU-minutes."]}}